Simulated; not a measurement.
{"formula": "PuFeAl", "space_group": "C2/m", "property": "electric field gradients and quadrupole couplings", "method": {"name": "r²SCAN", "program": "dft", "known_error": "In our tests on 74 crystals, none a known magnet or with a U, 83 quadrupole couplings lay typically 10% from the measured ones, but small ones can be far off, and in four salts with nearly degenerate d orbitals Fe's Mössbauer splittings were mostly 1.6 to 3 times too large."}, "notes": ["The gradients are for atoms at rest. Vzz is the tensor's principal value of largest size. A coupling is the size of eQVzz/h, for the isotope's tabulated quadrupole moment Q (Stone, IAEA, INDC(NDS)-0833, 2021).", "Spin–orbit coupling is left out, which can move the gradients at and beside Pu. In our tests it moved some heavy elements' by next to nothing, and Bi's in Bi₂Se₃ by over half.", "The gradients are those of the magnetic state, whose order, uneven filling of the orbitals or slight distortion can give a site a gradient or an asymmetry that the structure's symmetry forbids. Where it makes a site's atoms differ, the largest is given. An NQR line leaves out the hyperfine field of that order, which would split it.", "The remaining notes are on the crystal's structure and ground state.", "r²SCAN puts the magnetic metals Cr, Fe and Co too low in energy beside many of their compounds, so one that has been made can seem unstable, most of all where that element is among its competing phases.", "A partly filled 5f shell has several states in r²SCAN, and a calculation can end in one that is up to 0.1 eV per atom above the lowest, with another gap and another ranking of the magnetic orders. In our tests, r²SCAN's volumes for metals with moments on plutonium ran from 6% too small to 10% too large.", "The ground state's moments on plutonium are the spins alone, without the orbital moments that spin–orbit coupling brings. The real moments on plutonium, and their order, may be quite different, and in many such metals they vanish.", "DFT can miss strong correlation in the 5f bands of plutonium, so the real states at the Fermi level may be quite different.", "r²SCAN can give a metal moments that are too large, or that the real one lacks, and can choose the wrong order."], "caution": "Some of these results are doubtful; see the notes after them.", "structure": {"cell": {"a": 11.047, "b": 4.407, "c": 4.695, "beta": 104.5}, "sites": [["Pu", "4i", 0.1292, 0, 0.3247], ["Fe", "4i", 0.1946, 0, 0.8755], ["Al", "4i", 0.4199, 0, 0.2045]], "relaxed_in": "r²SCAN", "starting_structure": "a calculated one from the Open Quantum Materials Database"}, "values": {"sites": {"Pu": {"Vzz_1e21_V_per_m2": null}, "Fe": {"Vzz_1e21_V_per_m2": 9.32, "asymmetry": 0.4}, "Al": {"Vzz_1e21_V_per_m2": 1.93, "asymmetry": 0.65, "Vzz_axis": "at 85° to its shortest bond (to Fe)", "isotope": "27Al", "quadrupole_coupling_size_MHz": 6.83, "highest_NQR_line_MHz": 1.91}}}, "ground_state": {"method": "r²SCAN", "program": "dft", "energy_above_hull_meV_per_atom": 52, "magnetic_order": "ferrimagnetic"}, "notes_on_the_results": {"notes": ["In 10²¹ V/m², Vzz comes out as +41.4 (asymmetry 0.21) at Pu. That isn't given as a value, since the f shell may be partly filled, and this calculation can't be relied on for which of its orbitals are filled.", "By Löwdin's projections, Al's p orbital along the axis of Vzz holds 0.66 electrons, and the two across it 0.75 each on average. These counts move charge from anions to cations, so they compare only between sites with like neighbours, and to about 0.03 electron. In our tests an imbalance of under 0.2 electron followed the gradient poorly.", "At Fe, a coarser mesh of k-points may change the gradient by up to a quarter, or by 0.04 × 10²¹ V/m² where it is small."]}, "run_times": {"this_property": ["r²SCAN single point with electric field gradients, 2 runs (6 atoms, spin-polarised): 2.1 min (1,750 k-points) and 6.5 min (4,374 k-points) on 16 vCPUs (Intel Xeon).", "r²SCAN single point (6 atoms, 864 k-points, spin-polarised): 81 s on 16 vCPUs (Intel Xeon).", "Together these used 2.6 vCPU-hours."]}}